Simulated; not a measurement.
{"formula": "Co4RhPd", "space_group": "F-43m", "property": "electric field gradients and quadrupole couplings", "method": {"name": "r²SCAN", "program": "dft", "known_error": "In our tests on 74 crystals, none a known magnet or with a U, 83 quadrupole couplings lay typically 10% from the measured ones, but small ones can be far off, and in four salts with nearly degenerate d orbitals Fe's Mössbauer splittings were mostly 1.6 to 3 times too large."}, "notes": ["The gradients are for atoms at rest. Vzz is the tensor's principal value of largest size. A coupling is the size of eQVzz/h, for the isotope's tabulated quadrupole moment Q (Stone, IAEA, INDC(NDS)-0833, 2021).", "The gradients are those of the magnetic state, whose order, uneven filling of the orbitals or slight distortion can give a site a gradient or an asymmetry that the structure's symmetry forbids. Where it makes a site's atoms differ, the largest is given. An NQR line leaves out the hyperfine field of that order, which would split it.", "The remaining notes are on the crystal's structure and ground state.", "r²SCAN puts the magnetic metals Cr, Fe and Co too low in energy beside many of their compounds, so one that has been made can seem unstable, most of all where that element is among its competing phases.", "r²SCAN can give a metal moments that are too large, or that the real one lacks, and can choose the wrong order."], "caution": "The crystal's structure or ground state is in some doubt; see the notes after the results.", "structure": {"cell": {"a": 6.642}, "sites": [["Co", "16e", 0.6253, 0.6253, 0.6253], ["Rh", "4a", 0, 0, 0], ["Pd", "4c", 0.25, 0.25, 0.25]], "relaxed_in": "r²SCAN", "starting_structure": "a calculated one from the Alexandria database"}, "values": {"sites": {"Co": {"Vzz_1e21_V_per_m2": -5.75, "asymmetry": 0.0, "Vzz_axis": "along ⟨111⟩", "isotope": "59Co", "quadrupole_coupling_size_MHz": 58.4, "highest_NQR_line_MHz": 12.5}, "Rh": {"Vzz_1e21_V_per_m2": 0.0}, "Pd": {"Vzz_1e21_V_per_m2": 0.0}}}, "ground_state": {"method": "r²SCAN", "program": "dft", "energy_above_hull_meV_per_atom": 13, "magnetic_order": "ferromagnetic"}, "notes_on_the_results": {"notes": ["Among the atoms of Co, Vzz lies along 4 different directions.", "By Löwdin's projections, Co's d orbitals hold 7.69 electrons, and dxy + dx²−y² − (dxz + dyz)/2 − dz² is −0.11, with z along the axis of Vzz. These counts move charge from anions to cations, so they compare only between sites with like neighbours, and to about 0.03 electron. A positive imbalance makes Vzz more positive, but uneven p orbitals, which aren't counted, often outweigh it.", "The remaining notes are on the crystal's structure and ground state.", "The ground state leaves out spin–orbit coupling, which is strong on Rh, and can change or remove the moments, and with them the order and any gap."]}, "run_times": {"this_property": ["r²SCAN single point with electric field gradients (6 atoms, 5,488 k-points, spin-polarised): 33 s on 16 vCPUs (AMD EPYC).", "r²SCAN single point with electric field gradients (6 atoms, 14×14×14 k-mesh, spin-polarised): 78 s on 4 vCPUs (AMD EPYC).", "r²SCAN single point (6 atoms, 11×11×11 k-mesh, spin-polarised): 55 s on 4 vCPUs (AMD EPYC).", "Together these used 18 vCPU-minutes."]}}